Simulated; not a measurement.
{"formula": "NiCuGaAl", "space_group": "F-43m", "property": "Bader charges", "method": {"name": "r²SCAN, with Bader's analysis of the density", "program": "our DFT code", "known_error": "In our tests on over 100 crystals, our DFT code's and VASP's mean charges of an element differed by 0.01 e in the median, and by about 0.3 e at most, in perchlorates, where our DFT code's match a calculation with all the electrons."}, "notes": ["A Bader charge is not an oxidation state: in a salt it's usually smaller, and in an alloy it also counts how the atoms share the space.", "Our own script averages the atoms' charges, and gives any maximum of the density on a bond between two like atoms of a non-metal or metalloid to those atoms.", "Electrons between the atoms, as in an electride, count as an atom's unless the density has a maximum there."], "values": {"mean_charges_e": {"Ni": -1.13, "Cu": -0.69, "Ga": 0.09, "Al": 1.73}, "mean_basin_volumes_Å3": {"Ni": 15.5, "Cu": 14.0, "Ga": 13.1, "Al": 6.7}}, "structure": {"cell": {"a": 5.82}, "sites": [["Ni", "4a", 0, 0, 0], ["Cu", "4b", 0.5, 0.5, 0.5], ["Ga", "4c", 0.25, 0.25, 0.25], ["Al", "4d", 0.75, 0.75, 0.75]], "relaxed_in": "r²SCAN", "starting_structure": "a calculated one from the Alexandria database"}, "ground_state": {"method": "r²SCAN", "program": "our DFT code", "energy_above_hull_meV_per_atom": 82, "magnetic_order": "none"}, "run_times": {"this_property": ["Our DFT code, r²SCAN single point with Bader charges (4 atoms, 16×16×16 k-mesh): 13 s on 4 vCPUs (AMD EPYC)."]}}